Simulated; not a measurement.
{"formula": "RbK5Br6", "space_group": "C2/m", "property": "orbital make-up of the electronic states", "method": {"name": "r²SCAN+rVV10, with Löwdin's projections of the states", "program": "our DFT code", "known_error": "In our tests on 61 crystals, our DFT code and VASP agreed within 0.05 eV on a centre and 1 point on a share nine times in ten, but another choice of orbitals often changes a share by 10 to 60% of itself, and typically moves a centre by 0.1 eV, or by 0.3 for an early metal's d and 0.7 for a metal's p."}, "notes": ["Our DFT code projects the states on free atoms' orbitals, made orthogonal by Löwdin's method, and our own script averages over energy, so counts and shares are approximate.", "A shell's centre is the mean energy of the middle 80% of its filled states, over all its element's atoms, and its marks are the means around their 10% and 90% points. Its count includes its share of the bonds, so a formally empty shell has one too.", "Energies are from the valence-band top, and states are counted down to −17 eV. A shell may have gaps between its marks, so its centre is a mean and needn't be a level. Weight in a distant band can pull a mark far out, and the centre too.", "The shares of the highest filled and the lowest empty state are means over any states that are degenerate with them. Those within 0.3 eV can differ, since a flatter band nearby can outweigh that state.", "These states are calculated without spin–orbit coupling, which would split Br 4p and Rb 4p.", "The remaining notes are on the crystal's structure and ground state.", "The gap of a halide in r²SCAN+rVV10 is typically 25 to 35% too narrow, by our tests."], "caution": "Some of these results are doubtful; see the notes after them.", "structure": {"cell": {"a": 8.077, "b": 13.987, "c": 8.074, "beta": 109.49}, "sites": [["Rb", "2a", 0, 0, 0], ["K", "2d", 0, 0.5, 0.5], ["K", "4g", 0, 0.3329, 0], ["K", "4h", 0, 0.1649, 0.5], ["Br", "4i", 0.2563, 0, 0.746], ["Br", "8j", 0.2446, 0.3296, 0.7456]], "relaxed_in": "r²SCAN+rVV10", "starting_structure": "a calculated one from the Alexandria database"}, "values": {"filled_shells": {"Rb 4p": {"electrons_per_atom": 6.0, "centre_eV": -8.65, "lower_mark_eV": -8.7, "upper_mark_eV": -8.6}, "K 3p": {"electrons_per_atom": 6.0, "centre_eV": -11.44, "lower_mark_eV": -11.6, "upper_mark_eV": -11.3}, "Br 4p": {"electrons_per_atom": 5.8, "centre_eV": -0.48, "lower_mark_eV": -0.9, "upper_mark_eV": -0.2}}, "shares_within_0.3_eV_of_the_valence_band_top_percent": {"Br 4p": 99, "the rest": 1}, "shares_within_0.3_eV_of_the_conduction_band_bottom_percent": {"Br 4p": 2, "the rest": 98}, "shares_of_the_highest_filled_state_percent": {"Br 4p": 99, "the rest": 1}, "shares_of_the_lowest_empty_state_percent": {"the rest": 100}}, "ground_state": {"method": "r²SCAN+rVV10", "program": "our DFT code", "energy_above_hull_meV_per_atom": 3, "magnetic_order": "none"}, "notes_on_the_results": {"notes": ["The highest energy at which Rb 4p holds most of the states is −8.62 eV, and the next band begins 7.40 eV above that. The highest energy at which K 3p holds most of the states is −11.22 eV, and the next band begins 2.55 eV above that.", "The rest of the states lies in shells that aren't named, such as most elements' outer s, or in no orbital, as between the atoms. At the conduction-band bottom it is so large that the named shells are a poor description. Most metals' empty p shells aren't projected on, so their neighbours' counts and shares take in part of that weight."]}, "run_times": {"this_property": ["Our DFT code, r²SCAN+rVV10 single point with density of states (12 atoms, 4×4×4 k-mesh, 648-point k-mesh for the density of states): 32 s on 16 vCPUs (AMD EPYC)."]}}